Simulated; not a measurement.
{"formula": "Mn3WO6", "space_group": "R3", "property": "orbital make-up of the electronic states", "method": {"name": "r²SCAN+U (U = 1.7 eV on Mn and 3 eV on W), with Löwdin's projections of the states", "program": "our DFT code", "known_error": "In our tests on eleven compounds of Cr to Ni, VASP's U, which acts on other orbitals than our DFT code's, gave the d states 1 to 9 points more of the valence edge, in one made the lowest empty state another band's, and moved the d states' centre up by up to 0.4 eV and the anion's p down by up to 0.6 in the five where those were compared, while another choice of orbitals often changes a share by 10 to 60% of itself."}, "notes": ["Our DFT code projects the states on free atoms' orbitals, made orthogonal by Löwdin's method, and our own script averages over energy, so counts and shares are approximate.", "A shell's centre is the mean energy of the middle 80% of its filled states, over all its element's atoms, and its marks are the means around their 10% and 90% points. Its count includes its share of the bonds, so a formally empty shell has one too.", "What a shell has below the lowest energy that is counted, as in the 2s bands of N, O and F, is left out, so its count can be short.", "Energies are from the valence-band top, and states are counted down to −12 eV. A shell may have gaps between its marks, so its centre is a mean and needn't be a level. Weight in a distant band can pull a mark far out, and the centre too.", "The U lowers the filled states of the shell that it acts on and raises the empty ones, so these figures depend on its size.", "The shares of the highest filled and the lowest empty state are means over any states that are degenerate with them. Those within 0.3 eV can differ, since a flatter band nearby can outweigh that state.", "The rest of the states lies in shells that aren't named, such as most elements' outer s, or in no orbital, as between the atoms. Most metals' empty p shells aren't projected on, so their neighbours' counts and shares take in part of that weight.", "These states are calculated without spin–orbit coupling, which would split W 5d.", "The remaining notes are on the crystal's structure and ground state.", "In our tests on oxides of divalent Mn or Ni, the gap in r²SCAN with a U was mostly too narrow, by up to 1.8 eV.", "r²SCAN+U can choose the wrong magnetic order, or give one to a crystal that really has none."], "values": {"filled_shells": {"Mn 3d": {"electrons_per_atom": 5.2, "centre_eV": -2.38, "lower_mark_eV": -5.0, "upper_mark_eV": -0.4}, "W 5d": {"electrons_per_atom": 3.0, "centre_eV": -5.64, "lower_mark_eV": -6.6, "upper_mark_eV": -2.3}, "O 2p": {"electrons_per_atom": 5.1, "centre_eV": -3.9, "lower_mark_eV": -6.3, "upper_mark_eV": -1.2}}, "shares_within_0.3_eV_of_the_valence_band_top_percent": {"Mn 3d": 50, "O 2p": 45, "W 5d": 1, "the rest": 3}, "shares_within_0.3_eV_of_the_conduction_band_bottom_percent": {"W 5d": 60, "O 2p": 22, "Mn 3d": 6, "the rest": 12}, "shares_of_the_highest_filled_state_percent": {"Mn 3d": 49, "O 2p": 47, "W 5d": 1, "the rest": 3}, "shares_of_the_lowest_empty_state_percent": {"W 5d": 60, "O 2p": 21, "Mn 3d": 3, "the rest": 15}, "other_spins_edge_below_the_valence_band_top_eV": 0.1, "other_spins_edge_above_the_conduction_band_bottom_eV": 0.14, "top_and_bottom_have_opposite_spins": false}, "structure": {"cell": {"a": 5.325, "c": 14.071}, "sites": [["Mn", "3a", 0, 0, 0], ["Mn", "3a", 0, 0, 0.2254], ["Mn", "3a", 0, 0, 0.505], ["W", "3a", 0, 0, 0.7167], ["O", "9b", 0.011, 0.3783, 0.4489], ["O", "9b", 0.0575, 0.6812, 0.2903]], "relaxed_in": "r²SCAN+U (U = 1.7 eV on Mn and 3 eV on W)", "starting_structure": "a calculated one from the Open Quantum Materials Database"}, "ground_state": {"method": "r²SCAN+U", "program": "our DFT code", "energy_above_hull_meV_per_atom": 9, "magnetic_order": "ferrimagnetic"}, "run_times": {"this_property": ["Our DFT code, r²SCAN+U single point with density of states (10 atoms, 6×6×6 k-mesh, 13×13×13 k-mesh for the density of states, spin-polarised): 61 s on 16 vCPUs (AMD EPYC)."]}}